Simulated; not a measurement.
{"formula": "Fe2AlSi", "space_group": "Pm-3m", "property": "surface energy and work function", "of": {"face": "(1 1 0)", "terminations": ["Fe2AlSi, with Fe2AlSi at 1.97 Å beneath it as cut", "Fe2AlSi, with Fe2AlSi at 1.97 Å beneath it as cut"]}, "method": {"name": "r²SCAN on a slab", "program": "dft", "known_error": "In our r²SCAN tests on four faces of Fe and Ni, work functions were 0.25 to 1.0 eV too low, and Fe's mean surface energy matched measurement; other magnets' are untested."}, "notes": ["The slab was started in the crystal's magnetic order, and no other was tried at the face.", "The surface stress is rough: in our test on one face of a metal, it went from 0.8 to 1.9 N/m with the mesh and the thickness.", "The cut breaks 18.3 Fe–Al (2.43 to 2.48 Å), 18.3 Fe–Fe (2.69 to 2.87 Å), 18.3 Fe–Si (2.33 to 2.38 Å), 9.1 Al–Si (2.78 Å) and 4.6 Al–Al (2.78 Å) bonds per nm², for the two new faces together.", "The slab's two sides end in the same planes, but their atoms may lie differently, so its energy and stress are their means, and any pair of numbers has one for each.", "The slab is bare and stoichiometric. A learned potential (PET-OMat) chose its cut and starting positions, from which r²SCAN relaxed it, with its middle held. A reconstruction may have been missed, and no other thickness was tried.", "The remaining notes are on the crystal's structure and ground state.", "r²SCAN puts the magnetic metals Cr, Fe and Co too low in energy beside many of their compounds, so one that has been made can seem unstable, most of all where that element is among its competing phases."], "caution": "The crystal's structure or ground state is in some doubt; see the notes after the results.", "structure": {"cell": {"a": 5.561}, "sites": [["Fe", "8g", 0.2579, 0.2579, 0.2579], ["Al", "1a", 0, 0, 0], ["Al", "3d", 0.5, 0, 0], ["Si", "1b", 0.5, 0.5, 0.5], ["Si", "3c", 0, 0.5, 0.5]], "relaxed_in": "r²SCAN", "starting_structure": "a calculated one from the Open Quantum Materials Database", "slab": {"atoms": 48, "thickness_A": 11.8, "surface_cell": {"a": 5.56, "b": 7.86, "gamma": 90.0}}}, "values": {"mean_surface_energy_J_per_m2": 1.92, "work_function_eV": [4.7, 4.71], "mean_tensile_surface_stress_averaged_over_directions_N_per_m": 0.3, "outer_atoms_move_out_from_slab_middle_A": [{"Fe": 0.02, "Al": 0.18, "Si": 0.04}, {"Si": {"least": -0.01, "greatest": 0.17}, "Fe": 0.01, "Al": {"least": 0.12, "greatest": 0.27}}]}, "ground_state": {"method": "r²SCAN", "program": "dft", "energy_above_hull_meV_per_atom": 29, "magnetic_order": "ferromagnetic", "kind_of_order_is_decided_in_this_method": false}, "notes_on_the_results": {"notes": ["The remaining notes are on the crystal's structure and ground state.", "The magnetic order is undecided, since the lowest states are too close to rank with confidence. DFT often gives a metal weak moments that the real one lacks, so this one's may not be real."]}, "run_times": {"this_property": ["The learned potential PET-OMat, first guess at the structure, which DFT may not use (16 atoms): 7 s on 4 vCPUs (Intel Xeon).", "The learned potential PET-OMat, screening and relaxations of candidate slabs, 4 runs: from 30 s (at most 96 atoms, 1 face) to 68 s (at most 96 atoms, 7 faces) on 16 vCPUs, summing to 3.0 min.", "r²SCAN relaxation in a fixed cell, 3 runs (spin-polarised, cell with vacuum): from 58 s (32 atoms, 49 k-points, 6 steps) to 4.3 min (64 atoms, 25 k-points, 8 steps) on 16 vCPUs (AMD EPYC), summing to 7.3 min.", "r²SCAN single point, 6 runs (spin-polarised): from 25 s (16 atoms, 1,200 k-points) to 2.4 min (48 atoms, 70 k-points, cell with vacuum) on 16 vCPUs (AMD EPYC), summing to 7.5 min.", "Together these used 4.7 vCPU-hours.", "These runs were for 3 cuts of its faces together."]}}